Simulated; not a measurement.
{"material": "PdTe on 3C-SiC(001)", "family": "contacts to silicon carbide", "design": {"semiconductor": "3C-SiC", "face": "(001)", "contact": "PdTe"}, "name": "PdTe on 3C-SiC(001)", "semiconductor": "3C-SiC", "semiconductor_face": "(001)", "contact": "PdTe", "contact_structure": "relaxed from COD 1538227", "contact_space_group": "P6_3/mmc", "spin": "none, so any magnetic order is left out", "terminating_element": null, "segregated_element": null, "method": "Periodic cells of alternating semiconductor and contact, each with two interfaces and its own orientation of the contact, which takes the strain. The learned potential PET-MAD chose each cell's endings and arrangement. Our DFT code then relaxed all but the semiconductor's middle in r²SCAN (PAW, 480 eV). A barrier joins r²SCAN's Fermi level to the bulk's HSE06 band edges through the electrostatic potential in that middle, with spin–orbit coupling in the valence edge. It and the interface energy are means of the cell's two interfaces. The interface energy is against the bulk semiconductor and the strained contact, whose strain energy is the learned potential's, at the chemical potentials given, which are in the middle of any range that is left free, and against the pure element for any added atoms. That with no reservoir has each cell at the potentials that favour it least, of those that the two crystals allow. A relaxation has settled once its forces are under 0.12 eV/Å and the next step promises under 0.03 eV, or once they are under 0.35 eV/Å and two steps have gained under 0.03 eV.", "check_against_measurements": {"summary": "This method failed its comparison with measurements on such contacts. Against 8 published barriers of cleanly laid or reacted contacts on bare 6H-SiC, it was 0.39 eV off (root mean square), and 0.18 eV too high on average. Seven more, on oxygen-covered 3C-SiC, were 0.71 eV too low. Over all 15, the difference between two contacts was 0.51 eV off, which is worse than the 0.41 eV of predicting none, and had the right sign in only 12 of 23 pairs that differ by 0.2 eV or more. Most compounds, and interface energies, are unchecked. The calculated gaps are 0.11 to 0.14 eV under the measured ones in Hara's thesis (Kyoto University). So these values are this method's, and aren't known to be a real contact's.", "properties": {}}, "notes": ["with one cell, the barrier is that of the arrangement found, and another search could give a different one", "every interface is clean and at 0 K; the search lets the outer 3 to 4 Å of each crystal mix, which for a reactive metal can take up most or all of the contact, as that may be only 11 Å thick", "the search is short and can miss the lowest arrangement, and the barriers have no image lowering or band bending", "the k-mesh is shifted to leave out the zone's centre, so states at a band's very edge aren't sampled; a negative barrier means that the Fermi level lies in the band, and its size is rough", "VASP supplied the band edges' small steps from the k-mesh to the true extrema, and the spin–orbit shift"], "electron_barrier_eV": 0.63, "hole_barrier_eV": 1.59, "hse06_band_gap_eV": 2.22, "interface_energy_J_per_m2": 1.25, "interface_energy_with_no_reservoir_J_per_m2": 1.66, "values_are": "means over the cells", "cells_without_a_result": 0, "barrier_standard_error_eV": 0.27, "barrier_standard_error_is": "from the 0.27 eV by which such a contact's cells usually scatter", "chemical_potentials_against_the_elements_eV": {"Si": -0.36, "C": -0.36, "Pd": -0.36, "Te": -0.36}, "cells": [{"contact_face": "(10-11)", "contact_strains_percent": [4.1, -3.8], "area_angstrom2": 56.9, "formula": "C54Pd18Si60Te20", "electron_barrier_eV": 0.63, "hole_barrier_eV": 1.59, "interface_energy_J_per_m2": 1.25, "k_mesh": [4, 4, 1], "largest_force_eV_per_angstrom": 0.05, "relaxation_settled": true, "thickest_mixed_layer_angstrom": 0.0, "contact_atoms": 38, "contact_atoms_over_3.6_angstrom_from_the_semiconductors": 26, "structure_from_the_learned_potential": {"lattice_angstrom": [[3.079, 6.157, 0.0], [-6.157, 6.157, 0.0], [-0.756, -3.859, 37.319]], "species": ["Te", "Te", "Pd", "Pd", "Te", "Te", "Te", "Te", "Pd", "Pd", "Si", "Si", "Si", "Si", "Si", "Si", "C", "C", "C", "C", "C", "C", "Si", "Si", "Si", "Si", "Si", "Si", "C", "C", "C", "C", "C", "C", "Si", "Si", "Si", "Si", "Si", "Si", "C", "C", "C", "C", "C", "C", "Si", "Si", "Si", "Si", "Si", "Si", "C", "C", "C", "C", "C", "C", "Si", "Si", "Si", "Si", "Si", "Si", "C", "C", "C", "C", "C", "C", "Si", "Si", "Si", "Si", "Si", "Si", "C", "C", "C", "C", "C", "C", "Si", "Si", "Si", "Si", "Si", "Si", "C", "C", "C", "C", "C", "C", "Si", "Si", "Si", "Si", "Si", "Si", "C", "C", "C", "C", "C", "C", "Si", "Si", "Si", "Si", "Si", "Si", "C", "C", "C", "C", "C", "C", "Si", "Si", "Si", "Si", "Si", "Si", "Pd", "Pd", "Te", "Te", "Te", "Te", "Pd", "Pd", "Pd", "Pd", "Te", "Te", "Te", "Te", "Pd", "Pd", "Te", "Te", "Pd", "Pd", "Te", "Te", "Pd", "Pd", "Te", "Te", "Pd", "Pd"], "cartesian_positions_angstrom": [[-3.377, 9.842, -16.012], [-0.298, 6.764, -16.011], [-4.97, 8.237, -14.621], [-1.892, 5.158, -14.621], [2.532, 6.627, -13.448], [-0.547, 9.706, -13.448], [-3.325, 7.788, -12.197], [-0.246, 4.71, -12.197], [0.309, 7.483, -12.104], [-2.77, 10.561, -12.104], [-1.36, 7.695, -10.405], [1.718, 4.617, -10.404], [-1.304, 1.547, -10.321], [-4.383, 4.625, -10.321], [-1.929, 4.628, -10.291], [-5.007, 7.707, -10.291], [-1.561, 6.184, -9.281], [1.518, 3.105, -9.282], [-1.515, 9.21, -9.271], [1.563, 6.132, -9.271], [-4.63, 6.172, -9.249], [-1.552, 3.094, -9.249], [0.004, 6.147, -8.199], [-3.075, 9.227, -8.198], [-3.088, 6.197, -8.166], [-0.009, 3.118, -8.167], [0.0, 9.217, -8.147], [-3.077, 12.296, -8.148], [-3.08, 4.629, -7.092], [-0.002, 1.55, -7.092], [0.003, 7.678, -7.085], [-3.076, 10.758, -7.084], [-0.003, 4.636, -7.079], [-3.081, 7.715, -7.079], [-4.616, 4.616, -5.99], [-1.544, 4.626, -5.989], [-4.622, 7.704, -5.989], [-1.538, 1.538, -5.989], [-1.537, 7.696, -5.989], [1.541, 4.617, -5.988], [-1.54, 3.081, -4.905], [-1.542, 6.16, -4.9], [-1.537, 9.235, -4.902], [-4.619, 6.16, -4.905], [1.537, 3.081, -4.9], [1.542, 6.157, -4.902], [3.079, 6.157, -3.81], [0.0, 3.079, -3.81], [0.0, 6.157, -3.81], [0.0, 9.236, -3.81], [-3.079, 6.157, -3.81], [-3.079, 9.236, -3.81], [0.0, 1.539, -2.721], [0.0, 4.618, -2.721], [0.0, 7.696, -2.721], [-3.079, 4.618, -2.721], [-3.079, 7.696, -2.721], [-3.079, 10.775, -2.721], [-1.539, 10.775, -1.633], [-4.618, 7.696, -1.633], [1.539, 4.618, -1.633], [1.539, 7.696, -1.633], [-1.539, 4.618, -1.633], [-1.539, 7.696, -1.633], [-4.618, 6.157, -0.544], [1.539, 3.079, -0.544], [1.539, 6.157, -0.544], [-1.539, 3.079, -0.544], [-1.539, 6.157, -0.544], [-1.539, 9.236, -0.544], [0.0, 9.236, 0.544], [-3.079, 6.157, 0.544], [-3.079, 9.236, 0.544], [3.079, 6.157, 0.544], [0.0, 3.079, 0.544], [0.0, 6.157, 0.544], [-3.079, 4.618, 1.633], [-3.079, 7.696, 1.633], [-3.079, 10.775, 1.633], [0.0, 1.539, 1.633], [0.0, 4.618, 1.633], [0.0, 7.696, 1.633], [1.539, 7.696, 2.721], [-1.539, 4.618, 2.721], [-1.539, 7.696, 2.721], [-1.539, 10.775, 2.721], [-4.618, 7.696, 2.721], [1.539, 4.618, 2.721], [-1.539, 3.079, 3.81], [-1.539, 6.157, 3.81], [-1.539, 9.236, 3.81], [-4.618, 6.157, 3.81], [1.539, 3.079, 3.81], [1.539, 6.157, 3.81], [3.082, 6.154, 4.897], [0.002, 3.076, 4.896], [-0.004, 6.159, 4.897], [0.003, 9.232, 4.897], [-3.076, 6.154, 4.896], [-3.083, 9.237, 4.897], [-0.014, 4.618, 5.987], [-3.093, 7.696, 5.986], [0.022, 1.534, 5.991], [-3.057, 4.613, 5.992], [-3.085, 10.774, 5.999], [-0.007, 7.695, 6.0], [-4.594, 4.614, 7.057], [-1.516, 1.535, 7.056], [-1.576, 7.702, 7.076], [1.504, 4.623, 7.076], [-4.603, 7.689, 7.107], [-1.525, 4.61, 7.107], [1.529, 6.166, 8.158], [-1.549, 9.244, 8.158], [-4.587, 6.129, 8.181], [-1.509, 3.05, 8.181], [-1.56, 6.174, 8.19], [1.518, 3.096, 8.19], [-0.005, 6.541, 9.2], [-3.083, 9.62, 9.2], [-3.08, 12.072, 9.23], [-0.001, 8.993, 9.23], [0.008, 2.896, 9.314], [-3.07, 5.975, 9.314], [0.22, 1.226, 11.011], [-2.858, 4.305, 11.011], [-3.169, 7.938, 11.1], [-0.09, 4.859, 11.1], [-5.087, 5.164, 12.347], [-2.008, 2.085, 12.347], [-0.547, 6.516, 13.522], [-3.626, 9.594, 13.522], [-4.939, 5.199, 15.047], [-1.86, 2.12, 15.047], [-2.152, 4.915, 14.909], [-5.231, 7.994, 14.909], [-1.626, 8.458, 15.156], [1.453, 5.379, 15.156], [-0.177, 3.773, 16.622], [-3.256, 6.852, 16.622], [-4.977, 5.1, 17.825], [-1.899, 2.021, 17.825], [1.507, 5.411, 18.117], [-1.571, 8.49, 18.117], [-4.334, 8.818, 18.391], [-1.256, 5.739, 18.391], [-2.998, 4.015, 19.598], [0.081, 0.936, 19.598], [1.562, 5.456, 21.063], [-1.517, 8.534, 21.063], [-1.341, 5.693, 21.174], [-4.419, 8.771, 21.174]]}, "structure_relaxed_in_r2scan": {"lattice_angstrom": [[3.079, 6.157, 0.0], [-6.157, 6.157, 0.0], [-0.707, -3.865, 37.277]], "species": ["Te", "Te", "Pd", "Pd", "Te", "Te", "Te", "Te", "Pd", "Pd", "Si", "Si", "Si", "Si", "Si", "Si", "C", "C", "C", "C", "C", "C", "Si", "Si", "Si", "Si", "Si", "Si", "C", "C", "C", "C", "C", "C", "Si", "Si", "Si", "Si", "Si", "Si", "C", "C", "C", "C", "C", "C", "Si", "Si", "Si", "Si", "Si", "Si", "C", "C", "C", "C", "C", "C", "Si", "Si", "Si", "Si", "Si", "Si", "C", "C", "C", "C", "C", "C", "Si", "Si", "Si", "Si", "Si", "Si", "C", "C", "C", "C", "C", "C", "Si", "Si", "Si", "Si", "Si", "Si", "C", "C", "C", "C", "C", "C", "Si", "Si", "Si", "Si", "Si", "Si", "C", "C", "C", "C", "C", "C", "Si", "Si", "Si", "Si", "Si", "Si", "C", "C", "C", "C", "C", "C", "Si", "Si", "Si", "Si", "Si", "Si", "Pd", "Pd", "Te", "Te", "Te", "Te", "Pd", "Pd", "Pd", "Pd", "Te", "Te", "Te", "Te", "Pd", "Pd", "Te", "Te", "Pd", "Pd", "Te", "Te", "Pd", "Pd", "Te", "Te", "Pd", "Pd"], "cartesian_positions_angstrom": [[-3.429, 9.906, -15.947], [-0.35, 6.828, -15.947], [-5.01, 8.258, -14.617], [-1.931, 5.179, -14.617], [2.512, 6.606, -13.43], [-0.566, 9.685, -13.43], [-3.347, 7.788, -12.194], [-0.269, 4.709, -12.194], [0.287, 7.474, -12.104], [-2.792, 10.553, -12.104], [-1.371, 7.694, -10.406], [1.707, 4.616, -10.406], [-1.301, 1.541, -10.324], [-4.38, 4.62, -10.324], [-1.908, 4.62, -10.267], [-4.987, 7.699, -10.266], [-1.551, 6.183, -9.271], [1.527, 3.105, -9.271], [-1.511, 9.205, -9.268], [1.568, 6.126, -9.268], [-4.622, 6.161, -9.236], [-1.543, 3.082, -9.236], [0.011, 6.145, -8.199], [-3.068, 9.223, -8.199], [-3.082, 6.198, -8.163], [-0.004, 3.119, -8.162], [0.005, 9.207, -8.149], [-3.074, 12.286, -8.149], [-3.077, 4.624, -7.09], [0.002, 1.545, -7.09], [0.006, 7.675, -7.075], [-3.072, 10.753, -7.076], [-0.0, 4.634, -7.071], [-3.078, 7.712, -7.071], [-4.613, 4.614, -5.991], [-1.543, 4.623, -5.991], [-4.621, 7.702, -5.991], [-1.534, 1.536, -5.991], [-1.535, 7.694, -5.988], [1.543, 4.616, -5.988], [-1.539, 3.079, -4.902], [-1.542, 6.157, -4.896], [-1.535, 9.235, -4.898], [-4.618, 6.158, -4.902], [1.537, 3.079, -4.896], [1.544, 6.156, -4.898], [3.079, 6.157, -3.81], [0.0, 3.079, -3.81], [0.0, 6.157, -3.81], [0.0, 9.236, -3.81], [-3.079, 6.157, -3.81], [-3.079, 9.236, -3.81], [0.0, 1.539, -2.721], [0.0, 4.618, -2.721], [0.0, 7.696, -2.721], [-3.079, 4.618, -2.721], [-3.079, 7.696, -2.721], [-3.079, 10.775, -2.721], [-1.539, 10.775, -1.633], [-4.618, 7.696, -1.633], [1.539, 4.618, -1.633], [1.539, 7.696, -1.633], [-1.539, 4.618, -1.633], [-1.539, 7.696, -1.633], [-4.618, 6.157, -0.544], [1.539, 3.079, -0.544], [1.539, 6.157, -0.544], [-1.539, 3.079, -0.544], [-1.539, 6.157, -0.544], [-1.539, 9.236, -0.544], [0.0, 9.236, 0.544], [-3.079, 6.157, 0.544], [-3.079, 9.236, 0.544], [3.079, 6.157, 0.544], [0.0, 3.079, 0.544], [0.0, 6.157, 0.544], [-3.079, 4.618, 1.633], [-3.079, 7.696, 1.633], [-3.079, 10.775, 1.633], [0.0, 1.539, 1.633], [0.0, 4.618, 1.633], [0.0, 7.696, 1.633], [1.539, 7.696, 2.721], [-1.539, 4.618, 2.721], [-1.539, 7.696, 2.721], [-1.539, 10.775, 2.721], [-4.618, 7.696, 2.721], [1.539, 4.618, 2.721], [-1.539, 3.079, 3.81], [-1.539, 6.157, 3.81], [-1.539, 9.236, 3.81], [-4.618, 6.157, 3.81], [1.539, 3.079, 3.81], [1.539, 6.157, 3.81], [3.082, 6.152, 4.902], [0.002, 3.075, 4.9], [-0.004, 6.159, 4.901], [0.003, 9.231, 4.902], [-3.077, 6.154, 4.9], [-3.083, 9.238, 4.901], [-0.014, 4.618, 5.983], [-3.093, 7.697, 5.983], [0.023, 1.532, 5.986], [-3.055, 4.611, 5.986], [-3.084, 10.773, 6.001], [-0.005, 7.694, 6.0], [-4.588, 4.612, 7.06], [-1.51, 1.533, 7.059], [-1.579, 7.699, 7.075], [1.5, 4.621, 7.075], [-4.604, 7.685, 7.11], [-1.525, 4.607, 7.11], [1.539, 6.161, 8.148], [-1.54, 9.239, 8.148], [-4.584, 6.126, 8.177], [-1.505, 3.048, 8.177], [-1.565, 6.169, 8.184], [1.514, 3.09, 8.184], [-0.0, 6.527, 9.178], [-3.079, 9.605, 9.178], [-3.075, 12.072, 9.234], [0.003, 8.994, 9.233], [0.003, 2.904, 9.317], [-3.076, 5.982, 9.317], [0.224, 1.245, 11.016], [-2.855, 4.323, 11.016], [-3.16, 7.96, 11.106], [-0.082, 4.882, 11.106], [-5.068, 5.176, 12.348], [-1.989, 2.098, 12.347], [-0.562, 6.525, 13.516], [-3.64, 9.604, 13.517], [-4.98, 5.187, 15.058], [-1.901, 2.108, 15.058], [-2.134, 4.878, 14.869], [-5.213, 7.956, 14.869], [-1.646, 8.49, 15.172], [1.433, 5.411, 15.172], [-0.2, 3.758, 16.58], [-3.279, 6.837, 16.58], [-4.973, 5.12, 17.851], [-1.894, 2.042, 17.851], [1.482, 5.447, 18.092], [-1.596, 8.525, 18.092], [-4.36, 8.846, 18.356], [-1.282, 5.768, 18.356], [-2.994, 4.057, 19.614], [0.084, 0.978, 19.614], [1.556, 5.446, 21.008], [-1.522, 8.525, 21.008], [-1.336, 5.757, 21.143], [-4.414, 8.836, 21.143]]}}], "notes_on_the_results": {"notes": ["the search could add or remove atoms at the chemical potentials given, as if from a reservoir, and the interface energy includes what that gained; had the two crystals been their only source, with pure elements left over, the same cells would give 1.66 J/m², or less if those elements reacted in turn"]}, "run_times": ["structure search with the learned potential PET-MAD (152 atoms): 822 s on 16 vCPUs (AMD EPYC).", "r²SCAN relaxation in our DFT code (152 atoms): 286 s on 16 vCPUs (Intel Xeon).", "r²SCAN single point in our DFT code (152 atoms): 560 s on 16 vCPUs (Intel Xeon)."]}